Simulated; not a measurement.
{"material": "amorphous Ti₀.₈Ta₀.₂O₂.₁ on InSb", "family": "amorphous insulators on silicon, germanium and other cubic channels", "design": {"channel": "InSb", "host": "Ti", "guest": "Ta", "share": 0.2, "nitrogen": 0}, "what": "one cell of amorphous Ti₀.₈Ta₀.₂O₂.₁", "formula": "Ta6Ti24O63", "method": "Quenched from the melt with the learned potential PET-MAD, which also gave the vibrations, and relaxed with its cell in r²SCAN (our DFT code). The gap with vibrations is from one snapshot, so its difference from the gap at rest is noisy. A gap is at Γ. It passes over one filled level for every 20 anions, and up to as many empty ones that are spread over fewer than ten atoms. The number of empty levels that are passed over is 2 in r²SCAN, 2 in HSE06, and in dielectric-dependent PBE0 2 at rest and 1 in the snapshot. So those four gaps may not all end on the same level. With 1 empty level passed over in each, and the same filled ones, the gaps would be 3.53, 4.71, 5.32 and 5.03 eV. Our DFT code is version 0.2.0, and VASP is version 6.6.1, in our patched build r10. PET-MAD gives forces in two ways, as the gradient of its energy and by a quicker direct prediction, which needn't agree with it. This cell was quenched with the gradient, and the glasses in the method's own check against measurements with the direct forces. The optical permittivity is from r²SCAN in VASP.", "check_against_measurements": {"summary": "This method failed its check, against internal photoemission from one group on 12 channels and photoemission from seven groups on silicon. Between channels, a change in the insulator's conduction edge over the channel's valence edge was 0.68 eV off (root mean square), where 0.5 was allowed and predicting no change gives 0.70. A change of insulator was 0.69 eV off for electrons, against 0.64, and 0.87 for holes, against 0.92. Without silica, both were about twice as far off as predicting no change. Against internal photoemission, the conduction edges of insulators other than silica lay 0.5 eV too low on silicon, on average, and 0.5 eV too high on germanium. Barriers for holes were 0.7 eV too high on average, and Al₂O₃'s and HfO₂'s on silicon 0.9 to 2.3 eV too high. Nine of the alloy channels weren't compared, SiGe among them. The channel's gap, which the barrier for electrons subtracts, is unchecked, as are the density, the permittivity and the bonds.", "properties": {}}, "caveats": ["By our own rule, a cell is partly crystallised if its cations' strongest Bragg peak is over half a perfect crystal's. Glassy ones have 0.15 to 0.4 of it, and some lie between.", "The hybrid's gaps of these glasses can miss those of real films by about 2 eV either way. Silica's is 9.9 eV against a measured 8.9 (Afanas'ev and Stesmans, 2000)."], "quench_ps": 14.1, "partly_crystallised": false, "density_g_cm3": 3.95, "optical_permittivity_zz": 4.267, "gap_ev": {"r2scan": 3.576, "hse06": 4.744, "dielectric_dependent_pbe0": 5.36, "dielectric_dependent_pbe0_with_vibrations": 5.029}, "cations": {"Ta": {"anions_around": 5.667, "median_bond_angstrom": 1.951}, "Ti": {"anions_around": 4.875, "median_bond_angstrom": 1.868}}, "largest_force_left_ev_angstrom": 0.044, "structure_from_learned_potential": {"lattice_angstrom": [[11.047, 0.0, 0.0], [0.0, 11.047, 0.0], [0.0, 0.0, 11.047]], "sites_fractional": [["O", 0.4231, 0.7585, 0.5352], ["O", 0.1605, 0.9497, 0.9846], ["O", 0.6003, 0.4801, 0.964], ["Ti", 0.2547, 0.0729, 0.9205], ["O", 0.5991, 0.4004, 0.6554], ["Ti", 0.0157, 0.8743, 0.9723], ["Ti", 0.5304, 0.4402, 0.8155], ["Ti", 0.2921, 0.0281, 0.6596], ["O", 0.4116, 0.0085, 0.5565], ["O", 0.7948, 0.2698, 0.6701], ["O", 0.3389, 0.0816, 0.0834], ["O", 0.3934, 0.391, 0.1489], ["O", 0.6585, 0.7087, 0.0278], ["Ti", 0.9748, 0.6389, 0.2252], ["Ti", 0.0346, 0.9837, 0.689], ["O", 0.8026, 0.124, 0.3902], ["O", 0.1955, 0.5084, 0.964], ["O", 0.5577, 0.866, 0.6808], ["O", 0.0298, 0.4323, 0.8362], ["Ti", 0.2203, 0.3856, 0.8574], ["Ti", 0.3954, 0.9915, 0.239], ["O", 0.9231, 0.0728, 0.6142], ["O", 0.5461, 0.6048, 0.7481], ["O", 0.9746, 0.9536, 0.4028], ["O", 0.2105, 0.8903, 0.6837], ["O", 0.7431, 0.9193, 0.235], ["O", 0.8568, 0.5387, 0.9734], ["Ti", 0.6371, 0.2224, 0.7039], ["O", 0.5826, 0.7854, 0.3736], ["O", 0.0032, 0.3024, 0.5525], ["Ta", 0.7487, 0.2666, 0.2696], ["O", 0.9002, 0.9588, 0.0495], ["O", 0.3668, 0.2636, 0.5204], ["O", 0.5818, 0.2628, 0.3243], ["O", 0.5904, 0.1727, 0.5525], ["Ti", 0.6958, 0.6761, 0.3427], ["O", 0.477, 0.8898, 0.1451], ["O", 0.6576, 0.0692, 0.7661], ["O", 0.7011, 0.9364, 0.5112], ["O", 0.0384, 0.5059, 0.1325], ["Ti", 0.9992, 0.4334, 0.6701], ["O", 0.1759, 0.106, 0.5565], ["O", 0.8077, 0.6416, 0.2045], ["O", 0.6786, 0.5755, 0.4671], ["Ti", 0.314, 0.7431, 0.4101], ["Ti", 0.4308, 0.5526, 0.19], ["Ti", 0.8056, 0.9535, 0.3853], ["O", 0.9888, 0.5301, 0.3484], ["O", 0.9683, 0.9307, 0.8242], ["O", 0.7373, 0.4001, 0.167], ["Ta", 0.2003, 0.2747, 0.5337], ["Ti", 0.5133, 0.7823, 0.0242], ["O", 0.5907, 0.5779, 0.2227], ["Ti", 0.4873, 0.1765, 0.4282], ["Ti", 0.0484, 0.3918, 0.2739], ["Ta", 0.3037, 0.2475, 0.1446], ["O", 0.0645, 0.6942, 0.8365], ["O", 0.9264, 0.2906, 0.2746], ["Ti", 0.4556, 0.7268, 0.7154], ["O", 0.296, 0.6693, 0.7221], ["Ta", 0.715, 0.5476, 0.0688], ["Ti", 0.7256, 0.4505, 0.5613], ["O", 0.8539, 0.5033, 0.6502], ["Ti", 0.5447, 0.8978, 0.4979], ["Ta", 0.1404, 0.7142, 0.6787], ["Ti", 0.8659, 0.208, 0.5347], ["Ti", 0.0062, 0.8013, 0.4352], ["O", 0.2529, 0.2477, 0.9547], ["O", 0.3882, 0.0425, 0.8138], ["O", 0.8447, 0.7635, 0.4039], ["O", 0.6275, 0.9429, 0.9707], ["Ti", 0.5503, 0.9649, 0.8199], ["O", 0.5163, 0.0181, 0.3585], ["O", 0.1677, 0.3586, 0.3918], ["Ti", 0.7445, 0.991, 0.0901], ["O", 0.7346, 0.1464, 0.1439], ["O", 0.0076, 0.8272, 0.6151], ["O", 0.1587, 0.0893, 0.7863], ["O", 0.1835, 0.3512, 0.6864], ["Ta", 0.0318, 0.5672, 0.9619], ["O", 0.1734, 0.7334, 0.4941], ["O", 0.4536, 0.8107, 0.871], ["O", 0.0081, 0.7197, 0.0536], ["O", 0.368, 0.434, 0.8196], ["O", 0.3063, 0.885, 0.3244], ["O", 0.0839, 0.5626, 0.6225], ["O", 0.7736, 0.342, 0.445], ["O", 0.1479, 0.2863, 0.1698], ["O", 0.3502, 0.1661, 0.291], ["O", 0.3442, 0.6105, 0.3167], ["O", 0.0675, 0.7568, 0.2863], ["O", 0.5551, 0.2766, 0.8356], ["O", 0.4111, 0.6574, 0.0696]]}, "structure_after_r2scan": {"lattice_angstrom": [[11.146, -0.017, -0.232], [-0.017, 11.212, 0.036], [-0.232, 0.036, 10.914]], "sites_fractional": [["O", 0.4213, 0.7611, 0.5316], ["O", 0.1566, 0.9571, 0.9999], ["O", 0.6032, 0.4775, 0.9604], ["Ti", 0.2501, 0.0732, 0.9267], ["O", 0.6149, 0.3993, 0.657], ["Ti", 0.0123, 0.8812, 0.9952], ["Ti", 0.5329, 0.4373, 0.811], ["Ti", 0.2876, 0.021, 0.6663], ["O", 0.4165, 0.993, 0.586], ["O", 0.8017, 0.2529, 0.6751], ["O", 0.3391, 0.0863, 0.0877], ["O", 0.3895, 0.3962, 0.1521], ["O", 0.6524, 0.7075, 0.0252], ["Ti", 0.9729, 0.6357, 0.2165], ["Ti", 0.0312, 0.9636, 0.7021], ["O", 0.8037, 0.1261, 0.3929], ["O", 0.196, 0.509, 0.9672], ["O", 0.5703, 0.8544, 0.6862], ["O", 0.0348, 0.4246, 0.8338], ["Ti", 0.2262, 0.3899, 0.8607], ["Ti", 0.3919, 0.9919, 0.2399], ["O", 0.9364, 0.0641, 0.6161], ["O", 0.5409, 0.5992, 0.74], ["O", 0.9692, 0.9569, 0.3989], ["O", 0.1984, 0.886, 0.6801], ["O", 0.7278, 0.929, 0.2362], ["O", 0.8549, 0.5402, 0.9739], ["Ti", 0.6405, 0.2217, 0.7038], ["O", 0.5871, 0.7892, 0.3827], ["O", 0.0104, 0.2958, 0.5554], ["Ta", 0.754, 0.2709, 0.2694], ["O", 0.8937, 0.964, 0.0625], ["O", 0.3793, 0.2865, 0.5103], ["O", 0.586, 0.264, 0.319], ["O", 0.5843, 0.1736, 0.555], ["Ti", 0.6935, 0.6805, 0.3422], ["O", 0.4709, 0.8903, 0.1486], ["O", 0.6491, 0.0693, 0.7719], ["O", 0.7016, 0.9469, 0.518], ["O", 0.0414, 0.5052, 0.1284], ["Ti", 0.0095, 0.4286, 0.6631], ["O", 0.2015, 0.1176, 0.551], ["O", 0.8071, 0.6468, 0.2043], ["O", 0.6865, 0.5765, 0.4654], ["Ti", 0.3089, 0.747, 0.4058], ["Ti", 0.4295, 0.5573, 0.1896], ["Ti", 0.7987, 0.9573, 0.3885], ["O", 0.988, 0.5292, 0.3421], ["O", 0.9655, 0.9085, 0.8376], ["O", 0.7372, 0.4077, 0.1717], ["Ta", 0.2164, 0.2825, 0.5329], ["Ti", 0.5103, 0.784, 0.0256], ["O", 0.5894, 0.5839, 0.223], ["Ti", 0.4878, 0.1888, 0.419], ["Ti", 0.0486, 0.3931, 0.2689], ["Ta", 0.3021, 0.2535, 0.1439], ["O", 0.0649, 0.6708, 0.8186], ["O", 0.9288, 0.2895, 0.2707], ["Ti", 0.4559, 0.7237, 0.7121], ["O", 0.2961, 0.6707, 0.7171], ["Ta", 0.7163, 0.5511, 0.067], ["Ti", 0.7326, 0.4496, 0.5574], ["O", 0.8631, 0.4947, 0.6486], ["Ti", 0.5474, 0.8998, 0.5075], ["Ta", 0.1393, 0.7047, 0.6677], ["Ti", 0.8744, 0.2006, 0.5417], ["Ti", 0.9988, 0.8067, 0.4296], ["O", 0.2532, 0.2472, 0.9532], ["O", 0.3802, 0.0371, 0.8258], ["O", 0.8366, 0.7735, 0.4059], ["O", 0.6196, 0.9428, 0.9737], ["Ti", 0.5453, 0.962, 0.8163], ["O", 0.5047, 0.0212, 0.3718], ["O", 0.1667, 0.3639, 0.391], ["Ti", 0.7386, 0.9998, 0.0908], ["O", 0.733, 0.154, 0.141], ["O", 0.0012, 0.8162, 0.6122], ["O", 0.1513, 0.0762, 0.7861], ["O", 0.1954, 0.3511, 0.6886], ["Ta", 0.0318, 0.5625, 0.9526], ["O", 0.1682, 0.7357, 0.4841], ["O", 0.4512, 0.8084, 0.8676], ["O", 0.0118, 0.7178, 0.0401], ["O", 0.3724, 0.438, 0.8278], ["O", 0.2988, 0.8874, 0.3199], ["O", 0.0919, 0.5528, 0.6051], ["O", 0.7798, 0.3402, 0.4457], ["O", 0.1482, 0.2883, 0.1668], ["O", 0.3495, 0.1707, 0.2932], ["O", 0.3441, 0.6178, 0.3125], ["O", 0.0508, 0.7623, 0.277], ["O", 0.5511, 0.2754, 0.8287], ["O", 0.4096, 0.659, 0.0656]]}, "run_times": ["r²SCAN and HSE06 on the channel's crystal in our DFT code (8 atoms): 59 s on 16 vCPUs (AMD EPYC).", "melt and quench of the insulator on the channel with PET-MAD, 10 runs (286 atoms): 699 to 1,769 s each on 16 vCPUs (AMD EPYC, Intel Xeon).", "r²SCAN relaxation of the stack in our DFT code, 10 runs (286 atoms): 529 to 2,100 s each on 16 vCPUs (AMD EPYC, Intel Xeon).", "melt, quench and vibrations of the glass with PET-MAD, on its energy's gradient, 6 runs (93 atoms): 1,934 to 2,154 s each on 4 vCPUs (Intel Xeon).", "r²SCAN relaxation of the glass in our DFT code, 6 runs (93 atoms): 143 to 444 s each on 16 vCPUs (AMD EPYC, Intel Xeon).", "levels of the glass in our DFT code, once with HSE06 and twice with dielectric-dependent PBE0, 6 runs (93 atoms): 207 to 388 s each on 16 vCPUs (AMD EPYC, Intel Xeon)."]}